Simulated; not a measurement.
{"series": "infrared bands: on several surfaces: first MoF₆ binds at X–H and loses F as HF; and in this step H₂O replaces the grafted group's F with OH, releasing HF", "what_changes": "the surface", "about": "These values are gathered from the members' own records, and the series may have further members that aren't given here. A pair of members is compared in the methods that have both. The methods disagree on it if two put it in opposite orders, each by more than any stated margin, and it's otherwise too close to tell if one is within that margin. Signs are counted likewise. A percentage is null where the mean size is within the margin. Agreement between methods doesn't show that they're right.", "quantities": [{"quantity": "the harmonic wavenumber of the highest heavy-atom stretch of Hal on M, after the step, in cm⁻¹", "methods_and_checks": ["Plane-wave PAW DFT on slabs in VASP 6.6.1, with each method's force constants at its own minimum, for the atoms around the named group alone. In the quantity's name, M stands for an added group's central atom, A for one of the face's own atoms other than C, N, O or a chalcogen, and Hal for a halogen. A mean is over r²SCAN+rVV10's modes of that motion, by our code's assignment, whatever their phase or intensity, so neither it nor a highest mode need be where a member's band peaks. The other methods' modes are matched to those. Anharmonicity, which these values lack, lowers a stretch of H by about 4%, or more if it's hydrogen-bonded. Against 27 measured bands of groups on oxides and nitrides, mostly as powders or films, r²SCAN+rVV10's wavenumbers (with anharmonicity for stretches of H, and otherwise harmonic) are a median 1.5% off, or 27 cm⁻¹, with 11 too high. 25 are within 6%, and the worst is 9% off. Of 24 differences of 20 cm⁻¹ or more between like bands, 19 have the right sign, and their median error is 60%. 2 more measured bands couldn't be matched with a calculated one. 1 hadn't finished, and couldn't turn the verdict. That missed our marks, which were a median of 2.5%, nine in ten within 6%, four signs in five, and differences to 50%."], "members": [{"member": "hydroxylated monoclinic HfO₂(-111), with 2.3 terminal OH and 2.3 bridging OH per nm²", "note": "Here it's the highest heavy-atom stretch of F on Mo. Its own record lists a doubt.", "r²SCAN+rVV10": 678.0, "rev-vdW-DF2": 653.0, "PBEsol": 666.0}, {"member": "hydroxylated α-Al₂O₃(0001), with 15.3 bridging OH per nm²", "note": "Here it's the highest heavy-atom stretch of F on Mo. Its own record lists a doubt.", "r²SCAN+rVV10": 693.0, "rev-vdW-DF2": 667.0, "PBEsol": 684.0}], "agreement": {"margin": 10.0, "all methods": {"on_each_member's_sign": {"agree": 2, "disagree": 0}, "on_each_pair's_order": {"agree": 1, "disagree": 0}}, "rev-vdW-DF2 against r²SCAN+rVV10": {"on_each_member's_sign": {"agree": 2, "disagree": 0}, "on_each_pair's_order": {"agree": 1, "disagree": 0}, "mean_difference": -25.5, "mean_absolute_difference_as_percent_of_the_mean_size": 3.7, "mean_absolute_difference_in_changes_between_members_as_percent_of_their_mean_size": 6.7}, "PBEsol against r²SCAN+rVV10": {"on_each_member's_sign": {"agree": 2, "disagree": 0}, "on_each_pair's_order": {"agree": 1, "disagree": 0}, "mean_difference": -10.5, "mean_absolute_difference_as_percent_of_the_mean_size": 1.5, "mean_absolute_difference_in_changes_between_members_as_percent_of_their_mean_size": 20.0}}}]}